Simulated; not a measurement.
{"formula": "Ti2Ni2InSb", "space_group": "I-42d", "property": "dielectric response", "method": {"name": "r²SCAN perturbation theory, at 0 K", "program": "dft"}, "notes": ["In our tests on crystals that have gaps under 1.5 eV and no Pb or Bi, the electronic permittivity was up to 40% off.", "The indices and the reflectance, at normal incidence, hold well below the gap and above the vibrations, and the polarisability is by Clausius and Mossotti's relation. A single permittivity is a mean over directions, and the single index and the reflectance follow from the mean electronic permittivity. The principal indices are listed lowest first, and the birefringence is their spread.", "Tensors have x along a and y in the plane of a and b, and a Born tensor is that of the atom at its site's listed position, with a row for each direction of the field.", "The listed frequencies are harmonic, at Γ and transverse, with each degenerate set given once. Stability away from Γ wasn't calculated.", "The static permittivity is for a cell that keeps its shape, so it leaves out any part from a piezoelectric strain.", "The values leave out spin–orbit coupling.", "The remaining notes are on the crystal's structure and ground state.", "In an intermetallic compound, boride, carbide or silicide of a transition metal, the gap in r²SCAN can be too wide as well as too narrow."], "caution": "Some of these results are doubtful; see the notes after them.", "values": {"static_permittivity": 30.4, "electronic_permittivity": 23.0, "ionic_permittivity": 7.42, "refractive_index": 4.79, "principal_refractive_indices": [4.784, 4.795, 4.795], "birefringence": 0.011, "reflectance_below_the_gap": 0.429, "electronic_polarisability_Å3_per_formula_unit": 21.6, "static_permittivity_tensor": [[30.5, 0, 0], [0, 30.5, 0], [0, 0, 30.1]], "electronic_permittivity_tensor": [[23.0, 0, 0], [0, 23.0, 0], [0, 0, 22.9]], "born_charges_e": [{"site": "Ti", "mean": 2.9, "tensor": [[3.01, 0.4, 0], [0.47, 2.83, 0], [0, 0, 2.87]]}, {"site": "Ni", "mean": -4.06, "tensor": [[-4.08, 0, 0], [0, -4.06, 0], [0, -0.37, -4.05]]}, {"site": "In", "mean": 0.77, "tensor": [[0.8, 0.05, 0], [-0.05, 0.8, 0], [0, 0, 0.72]]}, {"site": "Sb", "mean": 1.54, "tensor": [[1.5, -0.1, 0], [0.1, 1.5, 0], [0, 0, 1.64]]}], "infrared_active_frequencies_cm-1": [104, 109, 120, 133, 199, 211, 219, 219, 245, 247, 251, 253, 259, 270], "permittivity_that_each_adds": [0.03, 0.0, 0.06, 0.0, 0.03, 0.01, 0.04, 0.04, 0.27, 4.06, 2.08, 0.56, 0.17, 0.06], "other_optical_frequencies_cm-1": [113, 136, 215, 216, 232, 232, 240, 245, 261], "highest_polar_longitudinal_frequency_cm-1": 286}, "structure": {"cell": {"a": 5.901, "c": 11.818}, "sites": [["Ti", "8c", 0, 0, 0.2461], ["Ni", "8d", 0.2599, 0.25, 0.125], ["In", "4a", 0, 0, 0], ["Sb", "4b", 0, 0, 0.5]], "relaxed_in": "r²SCAN", "starting_structure": "a calculated one from the Open Quantum Materials Database"}, "ground_state": {"method": "r²SCAN", "program": "dft", "energy_above_hull_meV_per_atom": 0, "magnetic_order": "none"}, "notes_on_the_results": {"notes": ["The k-mesh may be coarse for the vibrations. It wasn't refined further, since a small error in their forces would change the static permittivity by under 4%.", "The least direct gap is only 0.53 eV in r²SCAN, whose gaps are usually too narrow, so the electronic permittivity and the figures that grow with it may be too large. In our tests r²SCAN's ε∞ was 7% above measurement in GaAs, but 29% in Cu₂O, whose band edge has d states.", "Of the 7.42 that the ions add to the mean permittivity, 4.06 comes from the vibration at 247 cm⁻¹ (kinetic energy 46% Ti and 46% Ni) and 2.08 from that at 251 cm⁻¹ (57% Ni and 37% Ti). The lowest vibration that adds 0.1 or more is at 245 cm⁻¹ (75% Ni, 11% Sb and 10% Ti), and adds 0.27. The polar vibrations' mean frequency, weighted by what each adds and taken over inverse squares, is 248 cm⁻¹. That leaves out those under 199 cm⁻¹, which together add only 0.10.", "The lowest optical vibration's kinetic energy is 70% In, 14% Ti and 12% Ni, and the highest one's 71% Ti and 20% Sb.", "The remaining notes are on the crystal's structure and ground state.", "An estimate puts this formula's other structure higher. It rests on a stored DFT result in the DFT code's r²SCAN."], "on_the_method": {"known_error": "In our tests against measurements, in r²SCAN, electronic permittivities over 5, in transition metals' compounds, were typically 16% too high (12 crystals), and static ones from 20 to 40 were 16% off (20, mostly measured at room temperature)."}}, "run_times": {"this_property": ["r²SCAN DFPT Γ-point phonons, permittivity and Born charges with their ground state (12 atoms, 200 k-points, further k-points of its own for the field's response): 1.9 min on 16 vCPUs (AMD EPYC)."]}}